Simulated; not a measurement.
{"formula": "Cs2Yb2BiAs", "space_group": "P4mm", "property": "relaxed structure and formation energy", "method": {"name": "r²SCAN+rVV10", "program": "dft", "known_error": "On compounds with a large volume per atom in our tests, it missed measured formation enthalpies by 0.06 eV per atom and volumes by 1.7% on average. Its competing phases and elements may have used any of our builds. Put on one zero, their energies agreed within 0.13 meV per atom in nine of ten, but about one magnetic run in fifty ended in another state."}, "notes": ["A learned potential took the relaxation's first steps, and DFT finished it. No distortion of lower symmetry was looked for, except any that an order of spins or orbitals brings, so the crystal may be unstable against one.", "The hull is built from a list of measured and predicted phases of these elements, in the same method. Most of those were relaxed by a learned potential and then loosely by DFT, which in a few left the potential's cell as it was.", "Without spin–orbit coupling, which lowers free atoms of Tl, Pb, Bi and Po, the cohesive energy is too high.", "A label such as Cs1 counts that element's sites, in the structure's order.", "The formation energy is relative to bcc Cs, fcc Yb, rhombohedral Bi and grey As.", "Our list of phases has no other structure of this formula, so none was compared.", "r²SCAN binds trivalent Yb too weakly, by about 0.6 eV for each Yb atom beyond its usual error, and divalent YbCl₂ by 0.4, in our tests against measurement.", "With spin–orbit coupling a gap in r²SCAN+rVV10 is usually too narrow, so it needn't be nearer the real one than the gap without."], "caution": "Some of these results are doubtful; see the notes after them.", "structure": {"cell": {"a": 5.222, "c": 8.666}, "sites": [["Cs", "1a", 0, 0, 0], ["Cs", "1b", 0.5, 0.5, 0.2586], ["Yb", "2c", 0.5, 0, 0.6509], ["Bi", "1a", 0, 0, 0.4421], ["As", "1b", 0.5, 0.5, 0.8087]], "relaxed_in": "r²SCAN+rVV10", "before_relaxation": {"source": "a calculated one from the Open Quantum Materials Database", "space_group": "P4mm", "cell": {"a": 5.311, "c": 8.731}, "sites": [["Cs", "1a", 0, 0, 0], ["Cs", "1b", 0.5, 0.5, 0.2752], ["Yb", "2c", 0.5, 0, 0.6552], ["Bi", "1a", 0, 0, 0.4466], ["As", "1b", 0.5, 0.5, 0.816]]}}, "values": {"formation_energy_eV_per_atom": -0.929, "energy_above_hull_meV_per_atom": 69, "cohesive_energy_eV_per_atom": 2.87, "band_gap_eV": 0.13, "gap_is_direct": false, "least_direct_gap_eV": 0.16, "density_g_per_cm3": 6.3, "volume_Å3_per_atom": 39.38, "magnetic_order": "none", "formation_energy_with_spin_orbit_eV_per_atom": -0.9, "band_gap_with_spin_orbit_eV": 0.0, "states_at_fermi_level_with_spin_orbit_per_eV_per_atom": null, "dimensions_of_bonding": 3, "is_polar": true, "nearest_neighbours_Å": {"Yb–As": 2.95, "Yb–Bi": 3.18, "Cs–Bi": 3.83, "Cs–As": 3.9}, "neighbours": {"Cs1": "1 Bi at 3.83 Å, 4 Yb at 4.00 Å, 4 As at 4.05 Å and 4 Cs at 4.32 Å", "Cs2": "1 As at 3.90 Å, 4 Bi at 4.02 Å, 4 Yb at 4.29 Å and 4 Cs at 4.32 Å", "Yb": "2 As at 2.95 Å, 2 Bi at 3.18 Å, 4 Yb at 3.69 Å and 2 Cs at 4.00 Å", "Bi": "4 Yb at 3.18 Å and 5 Cs (1 at 3.83 and 4 at 4.02 Å)", "As": "4 Yb at 2.95 Å and 5 Cs (1 at 3.90 and 4 at 4.05 Å)"}, "lowest_mixture_of_other_formulas": [{"formula": "Yb4As3", "space_group": "I-43d", "share_of_atoms": 0.389, "formation_energy_eV_per_atom": -1.538, "structure_is_from": "the Materials Project"}, {"formula": "CsYbBi", "space_group": "P4/nmm", "share_of_atoms": 0.333, "formation_energy_eV_per_atom": -0.841, "structure_is_from": "OQMD"}, {"formula": "Cs3Bi", "space_group": "Fm-3m", "share_of_atoms": 0.222, "formation_energy_eV_per_atom": -0.538, "structure_is_from": "the Materials Project"}, {"formula": "Cs", "share_of_atoms": 0.056}], "energy_above_that_mixture_meV_per_atom": 69}, "notes_on_the_results": {"notes": ["The values with spin–orbit coupling rest on a further run, with no atom moved. All the others leave it out. In our tests on four compounds of Pb, formation energies lay 0.12 eV per atom below measured enthalpies on average without the coupling, and 0.03 below with it. The states vary steeply with energy near the Fermi level, so their average can be far from the density at that level itself.", "With a gap as narrow as this crystal's, r²SCAN+rVV10 can put the wrong valley lowest, as it does in Ge.", "No moments survive from a start with parallel spins.", "The band gap is indirect, from a point near k = (0.32, 0.32, 0.48) to Γ. The least direct gap lies at Γ. r²SCAN puts ytterbium's filled 4f states too high, so the real gap may be much wider than r²SCAN's. Here k is in the reciprocal axes of the conventional cell.", "With spin–orbit coupling it has no gap, as the valence and conduction bands touch."]}, "run_times": {"relaxation_and_ground_state": ["The learned potential PET-MAD, first guess at the structure, which DFT may not use (6 atoms): 17 s on 4 vCPUs (AMD EPYC).", "r²SCAN+rVV10 single point, 4 runs (6 atoms): from 12 s (75 k-points, light settings) to 32 s (256 k-points) on 4 vCPUs (Intel Xeon), summing to 85 s.", "r²SCAN+rVV10 relaxation, 2 runs (6 atoms): 30 s (150 k-points, 2 steps) and 44 s (72 k-points, 6 steps) on 4 vCPUs (Intel Xeon).", "r²SCAN+rVV10 single point (6 atoms, 75 k-points, spin-polarised, light settings): 31 s on 4 vCPUs (Intel Xeon).", "r²SCAN+rVV10 single point with band energies, 2 runs (6 atoms, 100 k-points): 21 s (bands at 13 k-points) and 38 s (bands at 77 k-points) on 4 vCPUs (Intel Xeon).", "r²SCAN+rVV10+SOC single point with band energies (6 atoms, 75 k-points, bands at 12 k-points): 17 s on 16 vCPUs (Intel Xeon).", "r²SCAN+rVV10+SOC single point with density of states (6 atoms, 72 k-points, 576-point k-mesh for the density of states): 27 s on 16 vCPUs (Intel Xeon).", "Together these used 29 vCPU-minutes."]}}